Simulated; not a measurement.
{"series": "Core levels of the products of the adsorption of the monoaminosilanes on Si₀.₅Ge₀.₅(100)-(2×1), with one Cl on each dimer atom", "what_changes": "the amino group", "about": "These values are gathered from the members' own records, and the series may have further members that aren't given here. A pair of members is compared in the methods that have both. The methods disagree on it if two put it in opposite orders, each by more than any stated margin, and it's otherwise too close to tell if one is within that margin. Signs are counted likewise. A percentage is null where the mean size is within the margin. Agreement between methods doesn't show that they're right.", "quantities": [{"quantity": "Si 2p3/2 binding energy from the clean face's vacuum level, in eV", "methods_and_checks": ["Plane-wave PAW DFT in VASP 6.6.1, as the difference of total energies with and without a core hole, corrected on a surface for the hole's periodic images. Each functional takes the same structure, which r²SCAN+rVV10 in our DFT code relaxed, mostly from a learned potential's proposal. Each element's binding energies are tied to one measured line, so the functionals' agreement on their size shows little, and it's their changes between members that test them. The runs have a frozen core, and on our test molecules r²SCAN's 2p shifts of Al, Si, P and S were on average 6 to 7% larger than all-electron PySCF's, by up to 0.6 eV, and some metals' were off by as large a share or more. A small shift whose initial- and final-state parts nearly cancel can be off by a larger one. A member with unlike atoms of an element gives the sort that its note names. Unless the quantity names an element, that atom can be of another element from one member to the next, as the one that binds comes first. Outside metals each face has its own zero, its vacuum level, so a change of binding energy between faces includes that of their potentials, and spectra wouldn't show it as it stands. Members can differ in their site and coverage, and their own records have the known errors."], "members": [{"member": "SiH3(NiPr2)", "note": "2p3/2 of Si in C6H16NSi, bonded to 2 H and N, and to Cl of the surface; its sort is unchecked against measurements", "r²SCAN": 106.38, "HSE06": 106.46, "PBEsol": 106.26}, {"member": "SiH3(NSi2H6)", "note": "2p3/2 of Si in H8NSi3, bonded to 2 H and N, and to Cl of the surface; its sort is unchecked against measurements", "r²SCAN": 107.18, "HSE06": 107.22, "PBEsol": 107.04}], "agreement": {"margin": 0.1, "all methods": {"on_each_member's_sign": {"agree": 2, "disagree": 0}, "on_each_pair's_order": {"agree": 1, "disagree": 0}}, "HSE06 against r²SCAN": {"on_each_member's_sign": {"agree": 2, "disagree": 0}, "on_each_pair's_order": {"agree": 1, "disagree": 0}, "mean_difference": 0.06, "mean_absolute_difference_as_percent_of_the_mean_size": 0.1, "mean_absolute_difference_in_changes_between_members_as_percent_of_their_mean_size": 5.0}, "PBEsol against r²SCAN": {"on_each_member's_sign": {"agree": 2, "disagree": 0}, "on_each_pair's_order": {"agree": 1, "disagree": 0}, "mean_difference": -0.13, "mean_absolute_difference_as_percent_of_the_mean_size": 0.1, "mean_absolute_difference_in_changes_between_members_as_percent_of_their_mean_size": 2.5}}}, {"quantity": "shift of the named atom's line from the free molecule's, in eV", "methods_and_checks": ["Plane-wave PAW DFT in VASP 6.6.1, as the difference of total energies with and without a core hole, corrected on a surface for the hole's periodic images. Each functional takes the same structure, which r²SCAN+rVV10 in our DFT code relaxed, mostly from a learned potential's proposal. Each element's binding energies are tied to one measured line, so the functionals' agreement on their size shows little, and it's their changes between members that test them. The runs have a frozen core, and on our test molecules r²SCAN's 2p shifts of Al, Si, P and S were on average 6 to 7% larger than all-electron PySCF's, by up to 0.6 eV, and some metals' were off by as large a share or more. A small shift whose initial- and final-state parts nearly cancel can be off by a larger one. A member with unlike atoms of an element gives the sort that its note names. Unless the quantity names an element, that atom can be of another element from one member to the next, as the one that binds comes first. Outside metals each face has its own zero, its vacuum level, so a change of binding energy between faces includes that of their potentials, and spectra wouldn't show it as it stands. Members can differ in their site and coverage, and their own records have the known errors."], "members": [{"member": "SiH3(NiPr2)", "note": "2p3/2 of Si in C6H16NSi, bonded to 2 H and N, and to Cl of the surface; counted from free SiH3(NiPr2)'s Si bonded to 3 H and N; its sort is unchecked against measurements", "r²SCAN": -0.03, "HSE06": 0.02, "PBEsol": -0.13}, {"member": "SiH3(NSi2H6)", "note": "2p3/2 of Si in H8NSi3, bonded to 2 H and N, and to Cl of the surface; counted from free SiH3(NSi2H6)'s Si bonded to 3 H and N; its sort is unchecked against measurements", "r²SCAN": 0.02, "HSE06": 0.07, "PBEsol": -0.07}], "agreement": {"margin": 0.1, "all methods": {"on_each_member's_sign": {"agree": 0, "disagree": 0, "too_close_to_tell": 2}, "on_each_pair's_order": {"agree": 0, "disagree": 0, "too_close_to_tell": 1}}, "HSE06 against r²SCAN": {"on_each_member's_sign": {"agree": 0, "disagree": 0, "too_close_to_tell": 2}, "on_each_pair's_order": {"agree": 0, "disagree": 0, "too_close_to_tell": 1}, "mean_difference": 0.05, "mean_absolute_difference_as_percent_of_the_mean_size": null, "mean_absolute_difference_in_changes_between_members_as_percent_of_their_mean_size": null}, "PBEsol against r²SCAN": {"on_each_member's_sign": {"agree": 0, "disagree": 0, "too_close_to_tell": 2}, "on_each_pair's_order": {"agree": 0, "disagree": 0, "too_close_to_tell": 1}, "mean_difference": -0.095, "mean_absolute_difference_as_percent_of_the_mean_size": null, "mean_absolute_difference_in_changes_between_members_as_percent_of_their_mean_size": null}}}, {"quantity": "N 1s binding energy from the clean face's vacuum level, in eV", "methods_and_checks": ["Plane-wave PAW DFT in VASP 6.6.1, as the difference of total energies with and without a core hole, corrected on a surface for the hole's periodic images. Each functional takes the same structure, which r²SCAN+rVV10 in our DFT code relaxed, mostly from a learned potential's proposal. Each element's binding energies are tied to one measured line, so the functionals' agreement on their size shows little, and it's their changes between members that test them. The runs have a frozen core, and on our test molecules r²SCAN's 2p shifts of Al, Si, P and S were on average 6 to 7% larger than all-electron PySCF's, by up to 0.6 eV, and some metals' were off by as large a share or more. A small shift whose initial- and final-state parts nearly cancel can be off by a larger one. A member with unlike atoms of an element gives the sort that its note names. Unless the quantity names an element, that atom can be of another element from one member to the next, as the one that binds comes first. Outside metals each face has its own zero, its vacuum level, so a change of binding energy between faces includes that of their potentials, and spectra wouldn't show it as it stands. Members can differ in their site and coverage, and their own records have the known errors."], "members": [{"member": "SiH3(NiPr2)", "note": "1s of N in C6H16NSi, bonded to 2 C and Si; its sort is unchecked against measurements", "r²SCAN": 403.28, "HSE06": 403.34, "PBEsol": 403.42}, {"member": "SiH3(NSi2H6)", "note": "1s of N in H8NSi3, bonded to 3 Si; its sort is unchecked against measurements", "r²SCAN": 403.24, "HSE06": 403.26, "PBEsol": 403.33}], "agreement": {"margin": 0.1, "all methods": {"on_each_member's_sign": {"agree": 2, "disagree": 0}, "on_each_pair's_order": {"agree": 0, "disagree": 0, "too_close_to_tell": 1}}, "HSE06 against r²SCAN": {"on_each_member's_sign": {"agree": 2, "disagree": 0}, "on_each_pair's_order": {"agree": 0, "disagree": 0, "too_close_to_tell": 1}, "mean_difference": 0.04, "mean_absolute_difference_as_percent_of_the_mean_size": 0.0, "mean_absolute_difference_in_changes_between_members_as_percent_of_their_mean_size": null}, "PBEsol against r²SCAN": {"on_each_member's_sign": {"agree": 2, "disagree": 0}, "on_each_pair's_order": {"agree": 0, "disagree": 0, "too_close_to_tell": 1}, "mean_difference": 0.115, "mean_absolute_difference_as_percent_of_the_mean_size": 0.0, "mean_absolute_difference_in_changes_between_members_as_percent_of_their_mean_size": null}}}, {"quantity": "shift from the substrate's own line, of a surface atom that the species has changed, in eV", "methods_and_checks": ["Plane-wave PAW DFT in VASP 6.6.1, as the difference of total energies with and without a core hole, corrected on a surface for the hole's periodic images. Each functional takes the same structure, which r²SCAN+rVV10 in our DFT code relaxed, mostly from a learned potential's proposal. Each element's binding energies are tied to one measured line, so the functionals' agreement on their size shows little, and it's their changes between members that test them. The runs have a frozen core, and on our test molecules r²SCAN's 2p shifts of Al, Si, P and S were on average 6 to 7% larger than all-electron PySCF's, by up to 0.6 eV, and some metals' were off by as large a share or more. A small shift whose initial- and final-state parts nearly cancel can be off by a larger one. A member with unlike atoms of an element gives the sort that its note names. Unless the quantity names an element, that atom can be of another element from one member to the next, as the one that binds comes first. Outside metals each face has its own zero, its vacuum level, so a change of binding energy between faces includes that of their potentials, and spectra wouldn't show it as it stands. Members can differ in their site and coverage, and their own records have the known errors."], "members": [{"member": "SiH3(NiPr2)", "note": "3d5/2 of surface Ge bonded to H and 3 Si; its sort is unchecked against measurements", "r²SCAN": 0.09, "HSE06": 0.1, "PBEsol": 0.07}, {"member": "SiH3(NSi2H6)", "note": "3d5/2 of surface Ge bonded to H and 3 Si; its sort is unchecked against measurements", "r²SCAN": 0.12, "HSE06": 0.11, "PBEsol": 0.1}], "agreement": {"margin": 0.1, "all methods": {"on_each_member's_sign": {"agree": 0, "disagree": 0, "too_close_to_tell": 2}, "on_each_pair's_order": {"agree": 0, "disagree": 0, "too_close_to_tell": 1}}, "HSE06 against r²SCAN": {"on_each_member's_sign": {"agree": 1, "disagree": 0, "too_close_to_tell": 1}, "on_each_pair's_order": {"agree": 0, "disagree": 0, "too_close_to_tell": 1}, "mean_difference": 0.0, "mean_absolute_difference_as_percent_of_the_mean_size": 9.5, "mean_absolute_difference_in_changes_between_members_as_percent_of_their_mean_size": null}, "PBEsol against r²SCAN": {"on_each_member's_sign": {"agree": 0, "disagree": 0, "too_close_to_tell": 2}, "on_each_pair's_order": {"agree": 0, "disagree": 0, "too_close_to_tell": 1}, "mean_difference": -0.02, "mean_absolute_difference_as_percent_of_the_mean_size": 19.0, "mean_absolute_difference_in_changes_between_members_as_percent_of_their_mean_size": null}}}]}